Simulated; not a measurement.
{"formula": "Cs3YF7", "space_group": "Cm", "property": "relaxed structure and formation energy", "method": {"name": "r²SCAN", "program": "dft", "known_error": "On oxides and halides in our tests, it missed measured formation enthalpies by 0.07 eV per atom and volumes by 1% on average. Its competing phases and elements may have used any of our builds. Put on one zero, their energies agreed within 0.13 meV per atom in nine of ten, but about one magnetic run in fifty ended in another state."}, "notes": ["The hull is built from a list of measured and predicted phases of these elements, in the same method. Most of those were relaxed by a learned potential and then loosely by DFT, which in a few left the potential's cell as it was.", "In our tests the cohesive energies of 22 transition metals missed by 0.4 eV per atom on average, and a compound carries its elements' errors in proportion.", "A label such as Cs1 counts that element's sites, in the structure's order.", "The formation energy is relative to bcc Cs, hcp Y (ferromagnetic in r²SCAN, unlike the real metal; the moments lower that metal by about 40 meV per Y atom) and F₂ molecules.", "Our list of phases has no other structure of this formula, so none was compared.", "Where the moments lie on non-metals, the gap in r²SCAN can be far narrower than a hybrid functional's.", "r²SCAN can choose the wrong magnetic order, or give one to a crystal that really has none."], "caution": "Some of these results are doubtful; see the notes after them.", "structure": {"cell": {"a": 9.814, "b": 10.204, "c": 6.702, "beta": 132.02}, "sites": [["Cs", "2a", 0, 0, 0], ["Cs", "4b", 0.0317, 0.2624, 0.531], ["Y", "2a", 0.4762, 0, 0.9759], ["F", "2a", 0.2066, 0, 0.5763], ["F", "2a", 0.3591, 0, 0.1586], ["F", "2a", 0.6433, 0, 0.872], ["F", "4b", 0.2317, 0.405, 0.3938], ["F", "4b", 0.4422, 0.2131, 0.9168]], "relaxed_in": "r²SCAN", "before_relaxation": {"source": "a calculated one from the Alexandria database", "space_group": "Cm", "cell": {"a": 9.913, "b": 10.296, "c": 6.871, "beta": 131.86}, "sites": [["Cs", "2a", 0, 0, 0], ["Cs", "4b", 0.0301, 0.2666, 0.5277], ["Y", "2a", 0.4789, 0, 0.9769], ["F", "2a", 0.2121, 0, 0.5747], ["F", "2a", 0.3533, 0, 0.145], ["F", "2a", 0.6401, 0, 0.8651], ["F", "4b", 0.2277, 0.4012, 0.3791], ["F", "4b", 0.4391, 0.2139, 0.9119]]}}, "values": {"formation_energy_eV_per_atom": -3.248, "energy_above_hull_meV_per_atom": 25, "cohesive_energy_eV_per_atom": 4.37, "band_gap_eV": 1.26, "gap_is_direct": true, "least_direct_gap_eV": 1.26, "density_g_per_cm3": 4.13, "volume_Å3_per_atom": 22.66, "magnetic_order": "ferromagnetic", "kind_of_order_is_decided_in_this_method": false, "net_moment_μB_per_formula_unit": 1.0, "dimensions_of_bonding": 3, "is_polar": true, "nearest_neighbours_Å": {"F–F": 1.94, "Y–F": 2.17, "Cs–F": 2.92}, "neighbours": {"Cs1": "7 F at 2.92 to 3.17 Å", "Cs2": "8 F at 2.97 to 3.60 Å [2 more F at 4.13 to 4.18 Å]", "Y": "7 F (3 at 2.17, 2 at 2.20 and 2 at 2.38 Å) [distorted YF₇ pentagonal bipyramid]", "F1, F2 and F3": "1 Y at 2.17 Å and 3 Cs at 2.92 to 3.08 Å", "F4": "1 F at 1.94 Å, 1 Y at 2.38 Å and 3 Cs (1 at 2.97, 1 at 3.04 and 1 at 3.17 Å)", "F5": "1 Y at 2.20 Å and 4 Cs at 2.96 to 3.60 Å"}, "lowest_mixture_of_other_formulas": [{"formula": "Cs3YF6", "space_group": "C2/c", "share_of_atoms": 0.568, "formation_energy_eV_per_atom": -3.573, "structure_is_by_analogy": true}, {"formula": "CsF2", "space_group": "I4/mmm", "share_of_atoms": 0.273, "formation_energy_eV_per_atom": -2.049, "structure_is_from": "Alexandria"}, {"formula": "CsY3F10", "space_group": "P6_3mc", "share_of_atoms": 0.159, "formation_energy_eV_per_atom": -4.297, "structure_is_by_analogy": true}], "energy_above_that_mixture_meV_per_atom": 25}, "notes_on_the_results": {"notes": ["DFT reaches this structure both by itself and after a learned potential has taken the relaxation's first steps. No distortion of lower symmetry was looked for, except any that an order of spins or orbitals brings, so the crystal may be unstable against one.", "The lowest orders that were compared lie within 1 meV per magnetic atom of each other, so in this method the crystal would order only below about 10 K, if at all, unless other pairs of spins couple more strongly.", "The magnetic order is undecided, since the lowest states are too close to rank with confidence.", "The gap depends on the order: in r²SCAN and on the same k-points, another state, with opposed spins and no net moment, has a gap that is 0.06 eV wider.", "The band gap is direct, at the zone-boundary point k = (0, 1, 0). Both edges of the gap belong to the minority spin. Here k is in the reciprocal axes of the conventional cell."]}, "run_times": {"relaxation_and_ground_state": ["The learned potential PET-MAD, first guess at the structure, which DFT may not use (11 atoms): 23 s on 4 vCPUs (Intel Xeon).", "r²SCAN single point, 13 runs: from 7 s (11 atoms, 3×3×3 k-mesh, light settings) to 21 s (22 atoms, 12 k-points, spin-polarised, light settings) on 4 vCPUs (Intel Xeon), summing to 3.1 min.", "r²SCAN single point, 4 runs (spin-polarised): from 10 s (22 atoms, 16 k-points, light settings) to 19 s (22 atoms, 96 k-points) on 16 vCPUs (Intel Xeon), summing to 62 s.", "r²SCAN relaxation, 2 runs (11 atoms, spin-polarised): 21 s (45 k-points, 7 steps) and 31 s (72 k-points, 9 steps) on 16 vCPUs (Intel Xeon).", "r²SCAN single point, 4 runs (spin-polarised, light settings): from 22 s (11 atoms, 3×3×3 k-mesh) to 40 s (22 atoms, 12 k-points) on 4 vCPUs (Intel Xeon), summing to 2.2 min.", "r²SCAN single point with band energies, 2 runs (11 atoms, 192 k-points, spin-polarised): 22 s (bands at 5 k-points) and 25 s (bands at 83 k-points) on 16 vCPUs (Intel Xeon).", "Together these used 66 vCPU-minutes."]}}